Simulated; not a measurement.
{"formula": "C12H10CdN2O8", "space_group": "P2/c", "property": "effective masses", "method": {"name": "r²SCAN+rVV10 without spin–orbit coupling or phonons, as the bare bands' conductivity masses, averaged over each edge's carriers at 300 K", "program": "The DFT code and BoltzTraP2 26.3.1"}, "notes": ["A carrier's mass is the harmonic mean over directions.", "The distance to the next band is the least at one k-point, among the states within 0.1 eV of the edge.", "Values are capped at 50 mₑ. A heavier mass is only rough, and the interpolation's noise can make it far too light.", "Coordinates of k are in the reciprocal axes of the conventional cell.", "The remaining notes are on the crystal's structure and ground state.", "The gap in r²SCAN+rVV10 is typically 20 to 30% too narrow, by our tests."], "caution": "Some of these results are doubtful; see the notes after them.", "structure": {"cell": {"a": 8.299, "b": 7.274, "c": 10.585, "beta": 93.49}, "sites": [["N", "4g", 0.3508, 0.131, 0.1302], ["H", "4g", 0.0816, 0.2535, 0.5337], ["H", "4g", 0.1197, 0.1005, 0.6403], ["H", "4g", 0.2014, 0.071, 0.9725], ["H", "4g", 0.3559, 0.3565, 0.5916], ["H", "4g", 0.3853, 0.2082, 0.8222], ["Cd", "2e", 0, 0.5786, 0.25], ["C", "4g", 0.2555, 0.3874, 0.3465], ["C", "4g", 0.3155, 0.1327, 0.0033], ["C", "4g", 0.4042, 0.2921, 0.3996], ["C", "4g", 0.4191, 0.2116, 0.9226], ["C", "4g", 0.4377, 0.2908, 0.5297], ["C", "4g", 0.488, 0.2137, 0.1806], ["O", "4g", 0.0405, 0.1951, 0.6095], ["O", "4g", 0.1315, 0.388, 0.41], ["O", "4g", 0.253, 0.0512, 0.2042], ["O", "4g", 0.2604, 0.4717, 0.2428]], "relaxed_in": "r²SCAN+rVV10", "starting_structure": "a measured one from the Crystallography Open Database"}, "values": {"electron_mass_mₑ": 3.3, "electron_masses_by_direction_mₑ": {"along c": 1.6, "along b": 3.9, "normal to the bc plane": "over 50"}, "electron_density_of_states_mass_mₑ": 5.1, "effective_density_of_conduction_states_at_300_K_per_cm3": 2.9e+20, "conduction_bottom_at": "zone-boundary point k = (0, 0.5, 0)", "distance_to_the_next_conduction_band_eV": 0.17, "hole_mass_mₑ": 6.2, "hole_masses_by_direction_mₑ": {"along b": 3.7, "along c": 4.8, "normal to the bc plane": "over 50"}, "hole_density_of_states_mass_mₑ": 6.5, "effective_density_of_valence_states_at_300_K_per_cm3": 4.1e+20, "valence_top_at": "zone-boundary point k = (0.5, 0.5, 0)", "distance_to_the_next_valence_band_eV": 0.0}, "ground_state": {"method": "r²SCAN+rVV10", "program": "dft", "energy_above_hull_meV_per_atom": 294, "magnetic_order": "none"}, "notes_on_the_results": {"notes": ["The conduction band comes within 0.02 eV of its bottom at the zone-boundary point k = (0.5, 0.5, 0) too.", "Electrons, whose edge lies at the zone-boundary point k = (0, 0.5, 0): 1.55 mₑ along c, 3.91 along b and 200 normal to the bc plane, with a harmonic mean of 3.32. Their band comes within 0.02 eV of that edge at the zone-boundary point k = (0.5, 0.5, 0), where the gap counts as direct. Their density-of-states mass, with all bands and valleys, is 5.10 mₑ. At the edge's own wavevector, the next band lies 0.34 eV higher. Among the states within 0.1 eV of the edge, that vertical distance falls to about 0.17 eV.", "Holes, whose edge lies at the zone-boundary point k = (0.5, 0.5, 0): 3.68 mₑ along b, 4.84 along c and over 170 normal to the bc plane, with a harmonic mean of 6.20. Their density-of-states mass, with all bands and valleys, is 6.47 mₑ. At the edge's own wavevector, the next band lies 0.10 eV lower. Among the states within 0.1 eV of the edge, that vertical distance falls to zero.", "HSE06 puts the valence top at zone-boundary point k = (0, 0.5, 0), so the holes' masses may differ from these.", "The remaining notes are on the crystal's structure and ground state.", "Its volume ends 6% smaller than in the measured structure from which it began. The calculation leaves out thermal and zero-point expansion."], "on_the_method": {"known_error": "We have no test on bands as narrow as its electrons' and holes', whose masses depend strongly on the functional, and whose real carriers often hop as small polarons."}}, "run_times": {"this_property": ["r²SCAN+rVV10 single point with band energies, 5 runs (66 atoms, 18 k-points): from 21 s (bands at 28 k-points) to 75 s (bands at 320 k-points) on 16 vCPUs (AMD EPYC), summing to 4.5 min.", "BoltzTraP2, band interpolation and Boltzmann transport (66 atoms, 8 bands, 446 irreducible k-points): 3 s on 4 vCPUs (AMD EPYC).", "Together these used 72 vCPU-minutes."]}}